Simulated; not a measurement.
{"material": "Cu(001) on PtSi(111) (MnP structure)", "family": "metal films on silicides and a germanide", "design": {"metal": "Cu(001)", "substrate": "PtSi(111)"}, "interface": "Cu(001) on PtSi(111) (MnP structure)", "metal_structure": "fcc", "model": "A clean film on a clean face, at 0 K. It is strained to a common cell with at least six of its atoms to a layer, and never to a smaller one or a multiple of that, even where the two lattices match, so it usually meets the face at many different sites. The work of adhesion is the work to part them, or twice the metal's surface energy if that is less. The contact angle follows from it by the Young–Dupré equation.", "method": "r²SCAN+rVV10 with PAW at 450 eV, in the DFT code. The learned potential PET-MAD searched for the face's reconstruction and the film's placing, and DFT relaxed the lowest that it found, with the ceramic's lower half held and the film's outer layers rigid. There is no dipole correction. Each material's crystal and surface energy, and an insulator's band edges, were calculated once beforehand, and aren't among this design's timed runs.", "check_against_measurements": {"summary": "No measurement of wetting was found for these crystals, so the values are unchecked. On insulating oxides and halides, the same method's changes were 0.73 J/m² off, against 0.84 for predicting none.", "properties": {}}, "known_limit": "The work to part is the strained film's, while the metal's surface energy is the unstrained one. The contact angle, the cap on the work of adhesion and any interface energy therefore mix the two, and may be biased where the strain changes the film's area by over 5%, as it does in this cell. The size of that bias wasn't calculated.", "work_of_adhesion_J_per_m2": 2.94, "work_to_part_J_per_m2": 2.94, "work_to_part_before_sides_relax_J_per_m2": 3.22, "work_to_part_by_PET_MAD_J_per_m2": 2.37, "given_back_as_sides_relax_J_per_m2": {"film": 0.13, "ceramic": 0.15}, "contact_angle_degrees": 63, "metal_surface_energy_J_per_m2": 2.02, "ceramic_surface_energy_mean_of_both_faces_J_per_m2": 1.62, "first_layer_above_highest_ceramic_atom_angstrom": 1.6, "first_layer_to_nearest_ceramic_atom": {"Cu–Pt": {"least_angstrom": 2.46, "mean_angstrom": 2.68, "film_atoms": 13, "film_atoms_near_the_least": 11, "near_means_within_angstrom": 0.35}, "Cu–Si": {"least_angstrom": 2.31, "mean_angstrom": 2.54, "film_atoms": 13, "film_atoms_near_the_least": 11, "near_means_within_angstrom": 0.35}}, "in_the_top_angstrom_of_a_cell_of_the_bare_face": "3 Pt and 3 Si", "area_angstrom2": 88.7, "film_principal_strains": [0.0587, 0.0167], "angle_as_laid_between_film_shortest_in_plane_bond_and_face_shortest_repeat_degrees": 36.1, "k_mesh": [3, 3, 1], "crystals": ["PtSi is indexed in Pnma, with a = 5.602 Å, b = 3.598 Å, c = 5.934 Å, as DFT relaxed it. It started from the Crystallography Open Database's entry 2106969, which PET-MAD relaxed first."], "structure_relaxed_by_PET_MAD": {"cell_angstrom": [[4.714, 6.662, 0.0], [-8.603, 6.662, 0.0], [0.0, 0.0, 27.421]], "elements": ["Pt", "Pt", "Si", "Si", "Pt", "Pt", "Si", "Si", "Si", "Si", "Pt", "Pt", "Si", "Si", "Pt", "Pt", "Pt", "Pt", "Si", "Si", "Pt", "Pt", "Si", "Si", "Si", "Si", "Pt", "Pt", "Si", "Si", "Pt", "Pt", "Pt", "Pt", "Si", "Si", "Pt", "Pt", "Si", "Si", "Si", "Si", "Pt", "Pt", "Si", "Si", "Pt", "Pt", "Pt", "Pt", "Si", "Si", "Pt", "Pt", "Si", "Si", "Si", "Si", "Pt", "Pt", "Si", "Si", "Pt", "Pt", "Cu", "Cu", "Cu", "Cu", "Cu", "Cu", "Cu", "Cu", "Cu", "Cu", "Cu", "Cu", "Cu", "Cu", "Cu", "Cu", "Cu", "Cu", "Cu", "Cu", "Cu", "Cu", "Cu", "Cu", "Cu", "Cu", "Cu", "Cu", "Cu", "Cu", "Cu", "Cu", "Cu", "Cu", "Cu", "Cu", "Cu", "Cu", "Cu", "Cu", "Cu", "Cu", "Cu", "Cu", "Cu", "Cu", "Cu", "Cu", "Cu", "Cu", "Cu", "Cu"], "positions_angstrom": [[-0.291, 6.49, 5.5], [-6.949, 6.49, 5.5], [4.056, 5.944, 5.728], [-2.602, 5.944, 5.728], [-4.398, 7.597, 6.179], [2.261, 7.597, 6.179], [-2.742, 9.343, 6.113], [-0.798, 2.681, 6.113], [-7.005, 8.749, 5.836], [-0.347, 8.749, 5.836], [-5.365, 10.369, 6.345], [-3.42, 3.707, 6.345], [1.461, 5.281, 6.524], [-5.198, 5.281, 6.524], [-1.035, 4.694, 7.447], [-2.98, 11.356, 7.447], [-0.052, 0.835, 7.76], [-1.996, 7.497, 7.76], [-4.476, 7.166, 8.471], [2.183, 7.166, 8.471], [-6.3, 8.762, 8.751], [0.358, 8.762, 8.751], [-4.817, 10.656, 8.802], [-2.872, 3.994, 8.802], [-0.197, 2.941, 8.902], [-2.142, 9.603, 8.902], [1.311, 4.856, 9.015], [-5.347, 4.856, 9.015], [-0.482, 6.468, 9.291], [-7.14, 6.468, 9.291], [3.64, 6.087, 10.049], [-3.018, 6.087, 10.049], [-3.943, 8.814, 10.421], [-2.011, 2.168, 10.407], [-6.431, 8.423, 11.169], [0.233, 8.431, 11.18], [0.383, 3.387, 11.374], [-1.559, 10.066, 11.392], [1.884, 5.317, 11.552], [-4.787, 5.344, 11.585], [-4.032, 10.949, 11.578], [-2.184, 4.267, 11.607], [-0.621, 6.115, 11.675], [-7.281, 6.15, 11.705], [-2.432, 7.757, 12.01], [-0.553, 1.072, 12.054], [-4.995, 7.401, 12.841], [1.704, 7.4, 12.748], [-5.786, 10.224, 12.945], [-4.001, 3.63, 13.125], [0.117, 3.025, 13.764], [-1.665, 9.716, 13.887], [-3.396, 11.38, 14.144], [-1.532, 4.691, 14.032], [-6.593, 6.492, 14.533], [0.297, 6.096, 14.42], [2.619, 5.418, 14.525], [-4.145, 5.598, 14.606], [-2.597, 7.459, 14.368], [-0.71, 0.777, 14.476], [-4.326, 9.142, 14.763], [-2.417, 2.566, 14.878], [-6.784, 8.842, 15.062], [0.048, 8.357, 14.976], [-5.903, 18.042, 16.626], [-4.315, 15.974, 16.558], [-2.702, 13.815, 16.779], [-1.013, 11.924, 16.477], [-8.009, 16.656, 16.794], [-6.434, 14.431, 16.711], [-4.803, 12.412, 16.598], [-3.181, 10.394, 16.628], [-10.278, 15.0, 16.787], [-8.599, 12.992, 16.743], [-2.237, 17.686, 16.549], [-0.419, 15.462, 16.93], [-7.514, 20.038, 16.724], [-5.687, 19.823, 18.454], [-4.055, 17.783, 18.367], [-2.462, 15.788, 18.347], [-0.833, 13.634, 18.442], [-7.789, 18.338, 18.46], [-6.13, 16.275, 18.411], [-4.564, 14.205, 18.405], [-2.939, 12.113, 18.426], [-9.914, 16.842, 18.387], [-8.292, 14.762, 18.427], [-6.675, 12.668, 18.413], [-5.062, 10.694, 18.419], [-3.376, 8.589, 18.496], [-5.928, 18.062, 20.141], [-4.306, 16.013, 20.141], [-2.683, 13.963, 20.141], [-1.06, 11.913, 20.141], [-8.041, 16.525, 20.141], [-6.418, 14.475, 20.141], [-4.795, 12.425, 20.141], [-3.172, 10.376, 20.141], [-10.153, 14.988, 20.141], [-8.53, 12.938, 20.141], [-2.194, 17.55, 20.141], [-0.571, 15.5, 20.141], [-7.551, 20.112, 20.141], [-5.684, 19.856, 21.921], [-4.061, 17.806, 21.921], [-2.438, 15.756, 21.921], [-0.816, 13.707, 21.921], [-7.796, 18.319, 21.921], [-6.173, 16.269, 21.921], [-4.55, 14.219, 21.921], [-2.928, 12.169, 21.921], [-9.908, 16.781, 21.921], [-8.285, 14.732, 21.921], [-6.663, 12.682, 21.921], [-5.04, 10.632, 21.921], [-3.417, 8.582, 21.921]]}, "structure_relaxed_by_DFT": {"cell_angstrom": [[4.714, 6.662, 0.0], [-8.603, 6.662, 0.0], [0.0, 0.0, 27.421]], "elements": ["Pt", "Pt", "Si", "Si", "Pt", "Pt", "Si", "Si", "Si", "Si", "Pt", "Pt", "Si", "Si", "Pt", "Pt", "Pt", "Pt", "Si", "Si", "Pt", "Pt", "Si", "Si", "Si", "Si", "Pt", "Pt", "Si", "Si", "Pt", "Pt", "Pt", "Pt", "Si", "Si", "Pt", "Pt", "Si", "Si", "Si", "Si", "Pt", "Pt", "Si", "Si", "Pt", "Pt", "Pt", "Pt", "Si", "Si", "Pt", "Pt", "Si", "Si", "Si", "Si", "Pt", "Pt", "Si", "Si", "Pt", "Pt", "Cu", "Cu", "Cu", "Cu", "Cu", "Cu", "Cu", "Cu", "Cu", "Cu", "Cu", "Cu", "Cu", "Cu", "Cu", "Cu", "Cu", "Cu", "Cu", "Cu", "Cu", "Cu", "Cu", "Cu", "Cu", "Cu", "Cu", "Cu", "Cu", "Cu", "Cu", "Cu", "Cu", "Cu", "Cu", "Cu", "Cu", "Cu", "Cu", "Cu", "Cu", "Cu", "Cu", "Cu", "Cu", "Cu", "Cu", "Cu", "Cu", "Cu", "Cu", "Cu"], "positions_angstrom": [[-0.291, 6.49, 5.5], [-6.949, 6.49, 5.5], [4.056, 5.944, 5.728], [-2.602, 5.944, 5.728], [-4.398, 7.597, 6.179], [2.261, 7.597, 6.179], [-2.742, 9.343, 6.113], [-0.798, 2.681, 6.113], [-7.005, 8.749, 5.836], [-0.347, 8.749, 5.836], [-5.365, 10.369, 6.345], [-3.42, 3.707, 6.345], [1.461, 5.281, 6.524], [-5.198, 5.281, 6.524], [-1.035, 4.694, 7.447], [-2.98, 11.356, 7.447], [-0.052, 0.835, 7.76], [-1.996, 7.497, 7.76], [-4.476, 7.166, 8.471], [2.183, 7.166, 8.471], [-6.3, 8.762, 8.751], [0.358, 8.762, 8.751], [-4.817, 10.656, 8.802], [-2.872, 3.994, 8.802], [-0.197, 2.941, 8.902], [-2.142, 9.603, 8.902], [1.311, 4.856, 9.015], [-5.347, 4.856, 9.015], [-0.482, 6.468, 9.291], [-7.14, 6.468, 9.291], [3.64, 6.087, 10.049], [-3.018, 6.087, 10.049], [-3.949, 8.828, 10.407], [-2.001, 2.175, 10.395], [-6.455, 8.456, 11.148], [0.216, 8.464, 11.154], [0.358, 3.41, 11.374], [-1.587, 10.086, 11.378], [1.861, 5.341, 11.52], [-4.812, 5.366, 11.558], [-4.065, 10.947, 11.591], [-2.202, 4.276, 11.586], [-0.653, 6.14, 11.657], [-7.31, 6.166, 11.675], [-2.459, 7.77, 11.97], [-0.566, 1.084, 12.026], [-5.06, 7.411, 12.822], [1.665, 7.407, 12.731], [-5.866, 10.243, 12.938], [-4.025, 3.61, 13.044], [0.086, 3.06, 13.771], [-1.73, 9.724, 13.859], [-3.474, 11.378, 14.076], [-1.605, 4.71, 13.996], [-6.648, 6.44, 14.501], [0.176, 6.169, 14.331], [2.543, 5.472, 14.483], [-4.155, 5.577, 14.525], [-2.656, 7.47, 14.307], [-0.749, 0.79, 14.419], [-4.38, 9.145, 14.7], [-2.451, 2.576, 14.836], [-6.824, 8.776, 15.025], [-0.017, 8.411, 14.938], [-5.869, 17.995, 16.574], [-4.31, 15.927, 16.506], [-2.716, 13.759, 16.725], [-0.994, 11.868, 16.385], [-7.968, 16.621, 16.763], [-6.436, 14.426, 16.648], [-4.814, 12.39, 16.525], [-3.176, 10.38, 16.537], [-10.293, 14.955, 16.736], [-8.584, 12.973, 16.664], [-2.237, 17.635, 16.482], [-0.411, 15.456, 16.862], [-7.515, 20.005, 16.653], [-5.679, 19.782, 18.369], [-4.042, 17.755, 18.284], [-2.455, 15.752, 18.264], [-0.829, 13.603, 18.348], [-7.784, 18.317, 18.377], [-6.114, 16.24, 18.343], [-4.563, 14.168, 18.326], [-2.934, 12.069, 18.34], [-9.912, 16.814, 18.298], [-8.296, 14.725, 18.344], [-6.668, 12.637, 18.321], [-5.053, 10.667, 18.338], [-3.373, 8.555, 18.409], [-5.923, 18.029, 20.035], [-4.3, 15.98, 20.035], [-2.678, 13.93, 20.035], [-1.055, 11.88, 20.035], [-8.035, 16.492, 20.035], [-6.412, 14.442, 20.035], [-4.79, 12.392, 20.035], [-3.167, 10.343, 20.035], [-10.147, 14.955, 20.035], [-8.524, 12.905, 20.035], [-2.188, 17.517, 20.035], [-0.566, 15.467, 20.035], [-7.546, 20.079, 20.035], [-5.678, 19.823, 21.815], [-4.056, 17.773, 21.815], [-2.433, 15.724, 21.815], [-0.81, 13.674, 21.815], [-7.79, 18.286, 21.815], [-6.168, 16.236, 21.815], [-4.545, 14.186, 21.815], [-2.922, 12.136, 21.815], [-9.902, 16.748, 21.815], [-8.28, 14.698, 21.815], [-6.657, 12.649, 21.815], [-5.034, 10.599, 21.815], [-3.412, 8.549, 21.815]]}, "run_times": ["search of a film's placings with PET-MAD (116 atoms): 79 s on 16 vCPUs (AMD EPYC).", "r²SCAN+rVV10 relaxation of a slab, 5 runs (52 to 116 atoms): 66 to 995 s each on 16 vCPUs (AMD EPYC, Intel Xeon)."]}